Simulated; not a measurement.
{"formula": "TiPdAu4", "space_group": "C2/m", "property": "optical response and colour of a metal", "method": {"name": "r²SCAN", "program": "dft", "known_error": "In our tests on 21 metals, its reflectance near 633 nm missed the measured one by 4 percentage points in the median, but by 19 to 28 in copper, TiN and AuAl₂, and in an earlier test by 38 in VN."}, "notes": ["The spectrum is that of independent particles, without local fields or spin–orbit coupling. The free electrons' damping isn't calculated, but taken as 0.1 eV. The transitions between bands are smeared by 0.1 eV, and their lifetimes, which would smooth peaks and dips, are left out.", "A reflectance is a flat surface's at normal incidence, and the colour is that of its mirror reflection in daylight. They and ε are means over polarisations. The film is free-standing and has that mean ε, and the sunlight is AM1.5G. The sphere is far smaller than the wavelength, and a value for a range is a mean over photon energy. The dip is the lowest clear local minimum from 390 to 750 nm, and its place is only rough.", "r²SCAN puts the filled d bands of Au too high, so any transitions from them begin too low, in a true metal by some tenths of an eV.", "The lowest plasmon is taken as the first energy at which ε₁ rises through zero with an ε₂ under 2, or under 5 if that zero is sharp."], "structure": {"cell": {"a": 4.977, "b": 8.609, "c": 4.977, "beta": 111.18}, "sites": [["Ti", "2a", 0, 0, 0], ["Pd", "2d", 0, 0.5, 0.5], ["Au", "4g", 0, 0.3345, 0], ["Au", "4h", 0, 0.1614, 0.5]], "relaxed_in": "r²SCAN", "starting_structure": "a calculated one from the Alexandria database"}, "values": {"unscreened_plasma_energy_of_free_electrons_eV": 3.27, "least_unscreened_plasma_energy_over_polarisations_eV": 3.1, "polarisation_of_plasmon_and_onset": "none, as they are those of the mean ε", "lowest_plasmon_eV": null, "interband_onset_eV": null, "reflectance_percent": {"450 nm": 61, "550 nm": 57, "633 nm": 59, "650 nm": 59}, "permittivity_at_633_nm": {"ε1": 1.2, "ε2": 28}, "dip_in_reflectance": {"wavelength_nm": 550, "reflectance_percent": 57}, "interband_ε2": {"0.5 eV": 51, "0.75 eV": 52, "1 eV": 46, "1.25 eV": 36, "1.5 eV": 28, "2 eV": 27, "3 eV": 14, "5 eV": 8.6}, "colour_CIELAB": {"L*": 81, "a*": 0, "b*": -2, "C*": 2}, "sunlight_absorbed_by_an_opaque_piece_percent": 40, "daylight_through_a_10_nm_film_percent": 16, "width_of_hyperbolic_range_eV": 0.0, "absorption_of_a_small_sphere_in_water_um2_per_um3": {"400 to 700 nm": 12, "700 to 1350 nm": 3.8}, "mean_interband_ε2_from_800_to_2500_nm": 43}, "ground_state": {"method": "r²SCAN", "program": "dft", "energy_above_hull_meV_per_atom": 44, "magnetic_order": "none"}, "notes_on_the_results": {"notes": ["The free electrons' plasma energy is 3.27 eV (3.4 at 38° from a, 3.3 along b and 3.1 at 16° from c). The mean ε₁ first rises through zero at 0.42 eV, but with an ε₂ of 61 that is too damped to count as a plasmon. The mean ε has no plasmon up to 24 eV.", "The mean ε₂ of the transitions between bands is already over 1 at 0.3 eV, the lowest energy that is looked at, so no onset is given.", "At 633 nm, by axis, ε is −7.5 + 24i at 42° from a, 1.0 + 24i along b and 10 + 35i at 21° from c. Depending on the polarisation, the reflectance runs from 56 to 63%, a contrast of 7 points.", "The absorption of a small sphere of it in water has no strong, clear peak between 0.5 and 5 eV, but rises to 62 μm² per μm³ by 5 eV. The sphere's plasmon needs ε₁ near −3.5 and a small ε₂.", "From 0.94 eV to 2.36 eV, ε₁ is negative for one polarisation and positive for another, and that is the widest of several such stretches. But to count as hyperbolic it has to be larger in size than ε₂ in both, and no such range is 0.05 eV wide. Within that stretch it comes nearest at 1.44 eV, where ε is −14 + 35i at 49° from a and 14 + 25i at 28° from c."]}, "run_times": {"this_property": ["r²SCAN single point with independent-particle optics (6 atoms, 576 k-points, 144-point k-mesh for the optics, 95 bands, k·p interpolation between the k-points): 59 s on 4 vCPUs (AMD EPYC)."]}}